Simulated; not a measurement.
{"formula": "MnTeS2", "space_group": "P2/m", "property": "electric field gradients and quadrupole couplings", "method": {"name": "r²SCAN+rVV10", "program": "dft", "known_error": "In our tests on 74 crystals, none a known magnet or with a U, 83 quadrupole couplings lay typically 10% from the measured ones, but small ones can be far off, and in four salts with nearly degenerate d orbitals Fe's Mössbauer splittings were mostly 1.6 to 3 times too large."}, "notes": ["The gradients are for atoms at rest. Vzz is the tensor's principal value of largest size. A coupling is the size of eQVzz/h, for the isotope's tabulated quadrupole moment Q (Stone, IAEA, INDC(NDS)-0833, 2021). A site's number counts its element's sites in the structure's order.", "Spin–orbit coupling is left out, which can move the gradients at and beside Te. In our tests it moved some heavy elements' by next to nothing, and Bi's in Bi₂Se₃ by over half.", "The gradients are those of the magnetic state, whose order, uneven filling of the orbitals or slight distortion can give a site a gradient or an asymmetry that the structure's symmetry forbids. Where it makes a site's atoms differ, the largest is given. An NQR line leaves out the hyperfine field of that order, which would split it.", "The remaining notes are on the crystal's structure and ground state.", "Without a U, r²SCAN+rVV10 can turn an insulating sulfide or selenide with moments into a metal, as r²SCAN did GaV₄S₈ in our tests, though most such metals had no gap in HSE06 either.", "r²SCAN+rVV10 can give a metal moments that are too large, or that the real one lacks, and can choose the wrong order."], "caution": "Some of these results are doubtful; see the notes after them.", "structure": {"cell": {"a": 5.816, "b": 6.608, "c": 9.975, "beta": 101.21}, "sites": [["Mn", "1a", 0, 0, 0], ["Mn", "1b", 0, 0.5, 0], ["Mn", "2j", 0.5, 0.2501, 0], ["Te", "4o", 0.2638, 0.2242, 0.4497], ["S", "2m", 0.3774, 0, 0.1343], ["S", "2n", 0.3767, 0.5, 0.1353], ["S", "4o", 0.1228, 0.25, 0.8648]], "relaxed_in": "r²SCAN+rVV10", "starting_structure": "a calculated one from the Alexandria database"}, "values": {"sites": {"Mn1": {"Vzz_1e21_V_per_m2": 0.22, "asymmetry": 0.24, "Vzz_axis": "at 67° to its shortest bond (to S)", "isotope": "55Mn", "quadrupole_coupling_size_MHz": 1.79, "highest_NQR_line_MHz": 0.531}, "Mn2": {"Vzz_1e21_V_per_m2": 0.19, "asymmetry": 0.75, "Vzz_axis": "at 52° to its shortest bond (to S)", "isotope": "55Mn", "quadrupole_coupling_size_MHz": 1.54, "highest_NQR_line_MHz": 0.425}, "Mn3": {"Vzz_1e21_V_per_m2": 0.55, "asymmetry": 0.31, "Vzz_axis": "towards a neighbouring S", "isotope": "55Mn", "quadrupole_coupling_size_MHz": 4.42, "highest_NQR_line_MHz": 1.3}, "Te": {"Vzz_1e21_V_per_m2": -58.4, "asymmetry": 0.25}, "S1": {"Vzz_1e21_V_per_m2": -1.89, "asymmetry": 0.47, "isotope": "33S", "quadrupole_coupling_size_MHz": 3.16, "highest_NQR_line_MHz": 1.64}, "S2": {"Vzz_1e21_V_per_m2": -1.97, "asymmetry": 0.54, "isotope": "33S", "quadrupole_coupling_size_MHz": 3.3, "highest_NQR_line_MHz": 1.73}, "S3": {"Vzz_1e21_V_per_m2": -1.45, "asymmetry": 0.24, "isotope": "33S", "quadrupole_coupling_size_MHz": 2.42, "highest_NQR_line_MHz": 1.22}}}, "ground_state": {"method": "r²SCAN+rVV10", "program": "dft", "energy_above_hull_meV_per_atom": 54, "magnetic_order": "ferromagnetic", "kind_of_order_is_decided_in_this_method": false}, "notes_on_the_results": {"notes": ["At Mn2, a coarser mesh of k-points changes the gradient by 7%.", "By Löwdin's projections, Mn1's d orbitals hold 5.41 electrons, and dxy + dx²−y² − (dxz + dyz)/2 − dz² is +0.01, with z along the axis of Vzz; Mn2's d orbitals hold 5.41 electrons, and dxy + dx²−y² − (dxz + dyz)/2 − dz² is +0.02, with z along the axis of Vzz; Mn3's d orbitals hold 5.41 electrons, and dxy + dx²−y² − (dxz + dyz)/2 − dz² is +0.01, with z along the axis of Vzz. These counts move charge from anions to cations, so they compare only between sites with like neighbours, and to about 0.03 electron. A positive imbalance makes Vzz more positive, but uneven p orbitals, which aren't counted, often outweigh it.", "At Te, S1, S2 and S3, a coarser mesh of k-points may change the gradient by up to a quarter, or by 0.04 × 10²¹ V/m² where it is small.", "The remaining notes are on the crystal's structure and ground state.", "The crystal's relaxation began in space group Cm with 8 atoms in the primitive cell, and didn't keep that symmetry.", "The magnetic order is undecided, since the runs disagree on how the lowest states rank."]}, "run_times": {"this_property": ["r²SCAN+rVV10 single point with electric field gradients, 2 runs (32 atoms, spin-polarised): 4.0 min (75 k-points) and 5.6 min (144 k-points) on 16 vCPUs (Intel Xeon).", "r²SCAN+rVV10 single point (32 atoms, 200 k-points, spin-polarised): 13 min on 16 vCPUs (Intel Xeon).", "Together these used 6.0 vCPU-hours."]}}